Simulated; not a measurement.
{"formula": "V4CAs2", "space_group": "Pbam", "property": "relaxed structure and formation energy", "method": {"name": "r²SCAN", "program": "dft", "known_error": "On magnetic metals in our tests, it missed measured formation enthalpies by 0.08 eV per atom and volumes by 2% on average. Its competing phases and elements may have used any of our builds. Put on one zero, their energies agreed within 0.13 meV per atom in nine of ten, but about one magnetic run in fifty ended in another state."}, "notes": ["A learned potential took the relaxation's first steps, and DFT finished it. No distortion of lower symmetry was looked for, except any that an order of spins or orbitals brings, so the crystal may be unstable against one.", "The hull is built from a list of measured and predicted phases of these elements, in the same method. Most of those were relaxed by a learned potential and then loosely by DFT, which in a few left the potential's cell as it was.", "In our tests the cohesive energies of 22 transition metals missed by 0.4 eV per atom on average, and a compound carries its elements' errors in proportion.", "The states at the Fermi level are averaged over about 0.1 eV.", "A label such as V1 counts that element's sites, in the structure's order.", "r²SCAN can give a metal moments that are too large, or that the real one lacks, and can choose the wrong order."], "structure": {"cell": {"a": 6.274, "b": 9.262, "c": 3.145}, "sites": [["V", "4g", 0.1308, 0.195, 0], ["V", "4h", 0.1854, 0.928, 0.5], ["C", "2a", 0, 0, 0], ["As", "4h", 0.0699, 0.6499, 0.5]], "relaxed_in": "r²SCAN", "before_relaxation": {"source": "a calculated one from the Alexandria database", "space_group": "Pbam", "cell": {"a": 6.333, "b": 9.311, "c": 3.132}, "sites": [["V", "4g", 0.1322, 0.1956, 0], ["V", "4h", 0.1836, 0.9283, 0.5], ["C", "2a", 0, 0, 0], ["As", "4h", 0.0685, 0.6479, 0.5]]}}, "values": {"formation_energy_eV_per_atom": -0.59, "energy_above_hull_meV_per_atom": 44, "cohesive_energy_eV_per_atom": 5.17, "band_gap_eV": 0.0, "states_at_fermi_level_per_eV_per_atom": 0.54, "unenhanced_sommerfeld_coefficient_mJ_per_K2_per_mol_of_atoms": 1.28, "density_g_per_cm3": 6.65, "volume_Å3_per_atom": 13.05, "magnetic_order": "antiferromagnetic", "kind_of_order_is_decided_in_this_method": true, "net_moment_μB_per_formula_unit": 0.0, "dimensions_of_bonding": 3, "is_polar": false, "nearest_neighbours_Å": {"V–C": 1.98, "V–As": 2.47}, "neighbours": {"V1": "1 C at 1.98 Å, 4 As (2 at 2.47 and 2 at 2.48 Å) and 10 V at 2.78 to 3.30 Å", "V2": "2 C at 2.07 Å (99° apart), 3 As (1 at 2.52, 1 at 2.57 and 1 at 2.68 Å) and 9 V at 2.68 to 3.14 Å", "C": "6 V (2 at 1.98 and 4 at 2.07 Å)", "As": "7 V at 2.47 to 2.68 Å and 1 As at 2.91 Å"}, "lowest_mixture_of_other_formulas": [{"formula": "V4As3", "space_group": "C2/m", "share_of_atoms": 0.64, "formation_energy_eV_per_atom": -0.629, "structure_is_from": "the Materials Project"}, {"formula": "V6C5", "space_group": "P3_112", "share_of_atoms": 0.314, "formation_energy_eV_per_atom": -0.662, "structure_is_from": "the Materials Project"}, {"formula": "V3As", "space_group": "Pm-3n", "share_of_atoms": 0.046, "formation_energy_eV_per_atom": -0.527, "structure_is_from": "the Materials Project"}], "energy_above_that_mixture_meV_per_atom": 44}, "notes_on_the_results": {"notes": ["Through its 1 C and 4 As, V1 shares edges with 10 V, and corners with 9 V (V–C/As–V 134 to 180°). Through its 2 C and 3 As, V2 shares edges with 8 V, and corners with 12 V (V–C/As–V 99 to 180°).", "The formation energy is relative to bcc V, graphite and black As (not its usual form).", "Another structure of this formula, one built by analogy with a form of V₄CP₂, in space group P-62m, lies 15 meV per atom above the crystal."]}, "run_times": {"relaxation_and_ground_state": ["The learned potential PET-OMat, first guess at the structure, which DFT may not use (14 atoms): 20 s on 4 vCPUs (AMD EPYC).", "r²SCAN single point, 9 runs (14 atoms): from 11 s (192 k-points, light settings) to 56 s (192 k-points, spin-polarised, light settings) on 4 vCPUs (AMD EPYC), summing to 4.7 min.", "r²SCAN single point, 34 runs (spin-polarised): from 13 s (14 atoms, 192 k-points, light settings) to 62 s (28 atoms, 240 k-points) on 16 vCPUs (AMD EPYC), summing to 14 min.", "r²SCAN relaxation, 2 runs (spin-polarised, 6 steps): 21 s (14 atoms, 216 k-points) and 61 s (28 atoms, 100 k-points) on 16 vCPUs (AMD EPYC).", "r²SCAN single point, 3 runs (14 atoms, 192 k-points, spin-polarised, light settings): 4.3 to 5.8 min each on 4 vCPUs (AMD EPYC), summing to 14 min.", "r²SCAN single point, 7 runs (14 atoms, 192 k-points, spin-polarised, light settings): 49 s to 3.4 min each on 16 vCPUs (AMD EPYC), summing to 12 min.", "r²SCAN single point with band energies (28 atoms, 240 k-points, bands at 123 k-points, spin-polarised): 2.0 min on 16 vCPUs (AMD EPYC).", "Together these used 8.9 vCPU-hours."]}}